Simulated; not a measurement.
{"formula": "Ti2CoIrSb2", "space_group": "Pm", "property": "band gap", "method": {"name": "HSE06, without phonons or spin–orbit coupling, but for the values that name the coupling", "program": "dft", "known_error": "In our tests on eight compounds of Cr, Fe, Co or Ni without moments, HSE06's gap was always wider than the measured one, by 0.5 to 2.3 eV, about as much as it lay above plain r²SCAN's."}, "notes": ["In our tests on eight semiconductors of Ru or Ir, HSE06's gaps were 0.3 eV wider than measured on average, and r²SCAN's were the nearer in six.", "The change that spin–orbit coupling makes to the gap is from HSE06 made self-consistent with it.", "HSE06's band edges weren't searched for again with the coupling, so its gap with that may really be narrower.", "Coordinates of k are in the reciprocal axes of the conventional cell.", "The remaining notes are on the crystal's structure and ground state.", "r²SCAN puts the magnetic metals Cr, Fe and Co too low in energy beside many of their compounds, so one that has been made can seem unstable, most of all where that element is among its competing phases."], "caution": "The crystal's structure or ground state is in some doubt; see the notes after the results.", "structure": {"cell": {"a": 7.362, "b": 4.239, "c": 14.079, "beta": 99.83}, "sites": [["Ti", "1a", 0, 0, 0], ["Ti", "1a", 0.2434, 0, 0.7494], ["Ti", "1a", 0.4914, 0, 0.4901], ["Ti", "1a", 0.752, 0, 0.2499], ["Ti", "1b", 0.2427, 0.5, 0.2498], ["Ti", "1b", 0.4898, 0.5, 0.9979], ["Ti", "1b", 0.7448, 0.5, 0.7473], ["Ti", "1b", 0.9942, 0.5, 0.4899], ["Co", "1a", 0.0596, 0, 0.1874], ["Co", "1a", 0.3051, 0, 0.9364], ["Co", "1a", 0.8085, 0, 0.4307], ["Co", "1b", 0.3053, 0.5, 0.43], ["Ir", "1a", 0.5551, 0, 0.6821], ["Ir", "1b", 0.0566, 0.5, 0.6831], ["Ir", "1b", 0.5583, 0.5, 0.1859], ["Ir", "1b", 0.8083, 0.5, 0.9368], ["Sb", "1a", 0.1207, 0, 0.3709], ["Sb", "1a", 0.359, 0, 0.1204], ["Sb", "1a", 0.6081, 0, 0.8741], ["Sb", "1a", 0.8662, 0, 0.6122], ["Sb", "1b", 0.1301, 0.5, 0.8758], ["Sb", "1b", 0.3655, 0.5, 0.612], ["Sb", "1b", 0.6223, 0.5, 0.3766], ["Sb", "1b", 0.8832, 0.5, 0.128]], "relaxed_in": "r²SCAN", "starting_structure": "a calculated one from the Open Quantum Materials Database"}, "values": {"band_gap_eV": 1.27, "gap_type": "indirect", "valence_top_at": "Γ", "conduction_bottom_at": "zone-boundary point k = (0.5, 0.5, 0)", "least_direct_gap_eV": 1.43, "least_direct_gap_at": "Γ", "band_gap_with_spin_orbit_eV": 1.19, "least_direct_gap_with_spin_orbit_eV": 1.35}, "ground_state": {"method": "r²SCAN", "program": "dft", "energy_above_hull_meV_per_atom": 19, "band_gap_eV": 0.99, "band_gap_with_spin_orbit_eV": 0.89, "magnetic_order": "none"}, "notes_on_the_results": {"notes": ["The remaining notes are on the crystal's structure and ground state.", "The ground state's band edges weren't searched for again with spin–orbit coupling, so its gap with that may be too wide."]}, "run_times": {"this_property": ["HSE06 single point with band energies (24 atoms, 40 k-points, bands at 6 k-points): 88 s on 32 vCPUs (Intel Xeon).", "HSE06 single point (24 atoms, 8 k-points): 30 s on 16 vCPUs (AMD EPYC).", "HSE06+SOC single point (24 atoms, 8 k-points): 2.0 min on 32 vCPUs (AMD EPYC).", "Together these used 2.0 vCPU-hours."]}}